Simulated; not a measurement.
{"formula": "Y3Ir2Ga2", "space_group": "Pbcm", "property": "orbital make-up of the electronic states", "method": {"name": "r²SCAN, with Löwdin's projections of the states", "program": "our DFT code", "known_error": "In our tests on 61 crystals, our DFT code and VASP agreed within 0.05 eV on a centre and 1 point on a share nine times in ten, but another choice of orbitals often changes a share by 10 to 60% of itself, and typically moves a centre by 0.1 eV, or by 0.3 for an early metal's d and 0.7 for a metal's p."}, "notes": ["Our DFT code projects the states on free atoms' orbitals, made orthogonal by Löwdin's method, and our own script averages over energy, so counts and shares are approximate.", "A shell's centre is the mean energy of the middle 80% of its filled states, over all its element's atoms, and its marks are the means around their 10% and 90% points. Its count includes its share of the bonds, so a formally empty shell has one too.", "Energies are from the Fermi level, and states are counted down to −12 eV, or −17 for Y 4d, Ga 4s and Ga 4p. A shell may have gaps between its marks, so its centre is a mean and needn't be a level. Weight in a distant band can pull a mark far out, and the centre too.", "Densities of states are of both spins, and are converged to about 5%, except beside narrow peaks and in dips. Those at the Fermi level are averaged over about 0.1 eV, so beside a steep edge they take in its tail.", "The rest of the states lies in shells that aren't named, such as most elements' outer s, or in no orbital, as between the atoms. Most metals' empty p shells aren't projected on, so their neighbours' counts and shares take in part of that weight.", "The d shell of Y is wide enough to take in part of the neighbours' states, so its weight in the filled states and at the Fermi level can be too high.", "These states are calculated without spin–orbit coupling, which would split Ir 5d."], "structure": {"cell": {"a": 5.548, "b": 7.779, "c": 13.641}, "sites": [["Y", "4d", 0.121, 0.238, 0.25], ["Y", "8e", 0.3495, 0.6016, 0.0983], ["Ir", "8e", 0.1489, 0.5347, 0.5932], ["Ga", "4c", 0.1315, 0.25, 0], ["Ga", "4d", 0.378, 0.8951, 0.25]], "relaxed_in": "r²SCAN", "starting_structure": "a calculated one from the Alexandria database"}, "values": {"filled_shells": {"Y 4d": {"electrons_per_atom": 1.9, "centre_eV": -2.43, "lower_mark_eV": -5.7, "upper_mark_eV": -0.4}, "Ir 5d": {"electrons_per_atom": 8.1, "centre_eV": -2.74, "lower_mark_eV": -4.1, "upper_mark_eV": -1.4}, "Ga 4s": {"electrons_per_atom": 1.2, "centre_eV": -6.86, "lower_mark_eV": -8.3, "upper_mark_eV": -2.8}, "Ga 4p": {"electrons_per_atom": 2.4, "centre_eV": -2.57, "lower_mark_eV": -4.8, "upper_mark_eV": -0.4}}, "states_at_the_fermi_level_per_eV_per_atom": 0.53, "mean_states_per_eV_per_atom_in_ranges_from_the_fermi_level": {"−1.5 to 0 eV": 0.56, "−0.3 to 0 eV": 0.5, "0 to 0.3 eV": 0.55, "0 to 1.5 eV": 0.7}, "shares_at_the_fermi_level_percent": {"Y 4d": 49, "Ga 4p": 23, "Ir 5d": 15, "Ga 4s": 1, "the rest": 11}, "states_at_the_fermi_level_per_eV_per_atom_of_its_element": {"Y 4d": 0.61, "Ir 5d": 0.28, "Ga 4s": 0.023, "Ga 4p": 0.43}}, "ground_state": {"method": "r²SCAN", "program": "our DFT code", "energy_above_hull_meV_per_atom": 0, "magnetic_order": "none"}, "notes_on_the_results": {"notes": ["Within 1.5 eV of the Fermi level the density of states, per eV and atom and averaged over about 0.1 eV, is highest (0.95) at +0.55 eV. Within 1.5 eV of the Fermi level it is lowest (0.44) at −1.30 eV."]}, "run_times": {"this_property": ["Our DFT code, r²SCAN single point with density of states (28 atoms, 105 k-points, 540-point k-mesh for the density of states): 2.9 min on 16 vCPUs (Intel Xeon)."]}}